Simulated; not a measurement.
{"formula": "LiFeP", "space_group": "P4/nmm", "property": "electron–phonon coupling and superconductivity", "method": {"name": "An attempt at harmonic phonons and their coupling to the electrons by linear response in r²SCAN, without spin–orbit coupling, and then at the isotropic Eliashberg equations, with an assumed μ* of 0.13, the conventional value (arXiv:cond-mat/9604124), which we take at the phonons' root mean square energy", "program": "dft", "known_error": "In our tests on 39 superconductors it gave 0.3 to 5.5 times the measured transition temperature, and typically 1.3 times, on 20 its λ was typically 1.5 times the value inferred from experiment, and a few metals that hardly superconduct, or don't, got transitions of up to 12 K."}, "notes": ["The DFT code relaxed the crystal again in r²SCAN, where its volume is 6.2% smaller and its atoms move by up to 0.11 Å. Linear response gave its harmonic phonons and their coupling to the electrons, on a mesh that stands for a supercell 11 Å wide. The electrons' smearing of 0.4 eV, with which the phonons were calculated, can hide a weak charge-density wave. For the sums over the Fermi surface, the phonons and their coupling were interpolated onto a much denser mesh.", "The remaining notes are on the crystal's structure and ground state.", "In square sheets of Fe in tetrahedra, r²SCAN gives moments that are too large, and often a gap. Real crystals with such sheets are mostly metals, with smaller moments or, as in FeSe and LiFeAs, no magnetic order.", "r²SCAN can give a metal moments that are too large, or that the real one lacks, and can choose the wrong order."], "caution": "The crystal's structure or ground state is in some doubt; see the notes after the results.", "values": {"electron_phonon_coupling_lambda": null, "superconducting_temperature_K": null}, "structure": {"origin_choice": 2, "cell": {"a": 3.733, "c": 6.026}, "sites": [["Li", "2c", 0.25, 0.25, 0.349], ["Fe", "2a", 0.75, 0.25, 0], ["P", "2c", 0.25, 0.25, 0.7783]], "relaxed_in": "r²SCAN", "starting_structure": "a calculated one from the Materials Project"}, "measured": ["The measured resistivity is 310 μΩ cm, in the basal plane, at 300 K, by electrical transport measurements, on a single crystal (Kasahara et al., arXiv:1112.5597, 2011).", "The measured superconducting critical temperature is 4.9 K, at the transition's onset, by radio-frequency susceptibility, on a single crystal (Putzke et al., arXiv:1107.4375, 2011).", "The measured Sommerfeld coefficient is 16.08 mJ/K² per mole of formula units, at low temperatures, from the heat capacity above Tc, on a polycrystal (Deng et al., arXiv:0908.4043, 2009).", "A measured resistivity includes scattering by defects, and in a magnet by spins.", "A measured coefficient includes the enhancement of the electrons' mass by phonons and by spin fluctuations."], "ground_state": {"method": "r²SCAN", "program": "dft", "energy_above_hull_meV_per_atom": 0, "magnetic_order": "antiferromagnetic"}, "notes_on_the_results": {"notes": ["No value is given. The ground state has moments, which a run in PBEsol didn't keep, and this calculation is of the crystal without them.", "The run for the linear response has 4.2 times as many states at the Fermi level as the ground state's, so its coupling could be that of another state. Relaxed again, its volume is 6.2% smaller and its atoms move by up to 0.11 Å. The run's numbers follow all the same. They may be far off.", "Coupling: λ = 0.16, with 0.46 states per eV per atom at r²SCAN's Fermi level. The phonons that couple have a logarithmic mean of 27.9 meV and a root mean square of 34.6 meV, so λ⟨ω²⟩ = 191 meV². That product goes inversely as the mass of the atoms that move, so it weighs light atoms most, and compares the strength of scattering only between crystals of like masses. The highest phonon is 52.6 meV.", "Phonons under 31.5 meV give half of λ. By wavevector, the 25% of the zone that couples most strongly gives half. The three lowest of the 18 branches give 35%. By the atoms that move, Li gives 0.03, Fe gives 0.07 and P gives 0.06.", "Transition: the isotropic Eliashberg equations give none down to 0.1 K with an assumed repulsion of μ* = 0.13, or even 0.10.", "The coupling makes the electrons 1 + λ = 1.16 times as heavy, and with that their heat capacity over the temperature is γ = 3.77 mJ/(mol K²) per formula unit. The bands alone give a plasma energy of E = 3.0 eV and a Fermi speed of v = 0.31 × 10⁶ m/s, in the mean over directions. With no isotropic transition, no gap, penetration depth or coherence length is given.", "With an eighth of the points on the mesh for the Fermi surface, λ comes out within 1%. The density of states on the mesh for the Fermi surface is 9% above the converged one, so λ is probably about as much too high. The figure that is given for the states at the Fermi level is the converged one, and not the mesh's. There were 2 runs, in which the phonons' mesh, the k-points and the Fermi surface's mesh stood for supercells of the following widths. At 11, 33 and 88 Å, the Fermi surface wasn't well resolved, and λ was 0.16. The run at 11, 33 and 132 Å gave this result. The phonons' own mesh wasn't refined. At q = (0.5, 0, 0), q = (0.5, 0, 0.5), q = (0.5, 0.5, 0) and q = (0.5, 0.5, 0.5) in the reciprocal axes of the cell that is given, where a distortion would double the primitive cell, the phonons are merely interpolated, so an instability there could be missed.", "The remaining notes are on the crystal's structure and ground state.", "Learned potentials relaxed some other structures of this formula and put them higher, and DFT didn't calculate them, so one may still be lower.", "In its magnetic order, a distortion strains the crystal by up to 1.5%, which is averaged out in the structure that is given."]}, "run_times": {"this_property": ["r²SCAN single point, 2 runs (6 atoms): 4 s (100 k-points) and 10 s (1,210 k-points) on 4 vCPUs (AMD EPYC).", "r²SCAN relaxation (6 atoms, 432 k-points, 7 steps): 13 s on 4 vCPUs (AMD EPYC).", "r²SCAN DFPT electron–phonon coupling with its ground state, Boltzmann resistivity and Eliashberg equations (6 atoms, 486 k-points, 18-point q-mesh, 9,216-point fine k- and q-mesh): 9.7 min on 16 vCPUs (AMD EPYC).", "r²SCAN DFPT electron–phonon coupling with its ground state, Boltzmann resistivity and Eliashberg equations (6 atoms, 486 k-points, 18-point q-mesh, 31,104-point fine k- and q-mesh): 5.8 min on 60 vCPUs (Intel Xeon).", "Together these used 8.4 vCPU-hours."]}}